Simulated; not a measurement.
{"formula": "ScCr2S4", "space_group": "Imma", "property": "plasma frequency and Fermi velocity", "method": {"name": "r²SCAN", "program": "The DFT code and BoltzTraP2 26.3.1", "known_error": "In our tests on 28 metals, its plasma frequencies missed the measured ones by 13% in the median and were mostly too high, most of all in the magnets Fe and FeSn, at 1.7 and 2.6 times the measured."}, "notes": ["BoltzTraP2 interpolated the bands from 343 irreducible k-points. The sums over the Fermi surface are at 300 K, without spin–orbit coupling. The plasma frequency is Drude's, unscreened. All electrons are taken to have one mean free path λ, which isn't calculated. Correlations that make electrons heavier are left out.", "These are the figures of the magnetic order that is given, and can change much with that order.", "The remaining notes are on the crystal's structure and ground state.", "Without a U, r²SCAN can turn an insulating sulfide or selenide with moments into a metal, as r²SCAN did GaV₄S₈ in our tests, though most such metals had no gap in HSE06 either.", "r²SCAN can give a metal moments that are too large, or that the real one lacks, and can choose the wrong order."], "caution": "The crystal's structure or ground state is in some doubt; see the notes after the results.", "values": {"plasma_frequency_eV": 1.42, "rms_fermi_velocity_1e5_m_per_s": 1.93, "resistivity_times_mean_free_path_1e-16_ohm_m2": 51.8, "lowest_plasma_frequency_eV": 0.92, "highest_plasma_frequency_eV": 2.04, "resistivity_times_mean_free_path_along_best_axis_1e-16_ohm_m2": 28.5, "resistivity_times_mean_free_path_along_worst_axis_1e-16_ohm_m2": 97.8, "spin_polarisation_of_current_percent": 100}, "structure": {"cell": {"a": 7.295, "b": 8.216, "c": 8.662}, "sites": [["Sc", "4e", 0, 0.25, 0.7191], ["Cr", "4a", 0, 0, 0], ["Cr", "4c", 0.25, 0.25, 0.25], ["S", "8h", 0, 0.0589, 0.2673], ["S", "8i", 0.2203, 0.25, 0.9596]], "relaxed_in": "r²SCAN", "starting_structure": "a calculated one from the Alexandria database"}, "ground_state": {"method": "r²SCAN", "program": "dft", "energy_above_hull_meV_per_atom": 67, "magnetic_order": "ferromagnetic", "kind_of_order_is_decided_in_this_method": false}, "notes_on_the_results": {"notes": ["The plasma frequency is 2.04 eV along c, 1.03 along b and 0.92 along a, with a root mean square of 1.42.", "The resistivity times λ is 28.5 × 10⁻¹⁶ Ω m² along c, 79.2 along b and 97.8 along a, with a harmonic mean of 51.8.", "The mean plasma frequency is 1.42 eV for the majority spin and 0.00 eV for the minority spin, which add in squares. In these sums the two spins have 0.38 and 0.00 states per eV and atom. With one relaxation time, the current's spin polarisation is 100%, in favour of the majority spin.", "The remaining notes are on the crystal's structure and ground state.", "The magnetic order is undecided, since the lowest states are too close to rank with confidence."]}, "run_times": {"this_property": ["r²SCAN single point with band energies, 5 runs (14 atoms, 360 k-points, spin-polarised): from 18 s (bands at 58 k-points) to 95 s (bands at 320 k-points) on 16 vCPUs, summing to 4.0 min.", "BoltzTraP2, band interpolation and Boltzmann transport, 3 runs (14 atoms, 7 bands): from 3 s (58 irreducible k-points) to 3 s (343 irreducible k-points) on 4 vCPUs (Intel Xeon), summing to 9 s.", "Together these used 65 vCPU-minutes."]}}